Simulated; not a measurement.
{"formula": "FeCo2Pt9", "space_group": "P4/mmm", "property": "Bader charges", "method": {"name": "r²SCAN, with Bader's analysis of the density", "program": "our DFT code", "known_error": "In our tests on over 100 crystals, our DFT code's and VASP's mean charges of an element differed by 0.01 e in the median, and by about 0.3 e at most, in perchlorates, where our DFT code's match a calculation with all the electrons."}, "notes": ["Sites are numbered by element in the order of the structure's list, and are given only where an element's atoms differ by 0.05 e or more.", "A Bader charge is not an oxidation state: in a salt it's usually smaller, and in an alloy it also counts how the atoms share the space.", "Our own script averages the atoms' charges, and gives any maximum of the density on a bond between two like atoms of a non-metal or metalloid to those atoms.", "Electrons between the atoms, as in an electride, count as an atom's unless the density has a maximum there.", "The values leave out spin–orbit coupling.", "The remaining notes are on the crystal's structure and ground state.", "r²SCAN puts the magnetic metals Cr, Fe and Co too low in energy beside many of their compounds, so one that has been made can seem unstable, most of all where that element is among its competing phases.", "r²SCAN can give a metal moments that are too large, or that the real one lacks, and can choose the wrong order."], "values": {"mean_charges_e": {"Fe": 1.05, "Co": 0.79, "Pt": -0.29}, "charges_of_unlike_sites_e": {"Pt1": -0.34, "Pt2": -0.27, "Pt3": -0.27, "Pt4": -0.3}, "mean_basin_volumes_Å3": {"Fe": 9.4, "Co": 9.8, "Pt": 16.2}}, "structure": {"cell": {"a": 3.877, "c": 11.628}, "sites": [["Fe", "1a", 0, 0, 0], ["Co", "2g", 0, 0, 0.3349], ["Pt", "1c", 0.5, 0.5, 0], ["Pt", "2e", 0, 0.5, 0.5], ["Pt", "2h", 0.5, 0.5, 0.3333], ["Pt", "4i", 0, 0.5, 0.1663]], "relaxed_in": "r²SCAN", "starting_structure": "a calculated one from the Alexandria database"}, "ground_state": {"method": "r²SCAN", "program": "our DFT code", "energy_above_hull_meV_per_atom": 2, "magnetic_order": "ferromagnetic"}, "run_times": {"this_property": ["Our DFT code, r²SCAN single point with Bader charges (12 atoms, 600 k-points, spin-polarised): 34 s on 16 vCPUs (Intel Xeon)."]}}